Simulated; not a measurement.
{"film": "Ir", "face": "Ir(111)", "precursor": "Ir(MeCp)(cod)", "co_reactants": ["CH3CH2I", "H2"], "abbreviations": {"MeCpH": "1-methylcyclopentadiene, C6H8", "MeCp": "methylcyclopentadienyl, C6H7", "cod": "1,5-cyclooctadiene, C8H12"}, "about": "A calculated cycle of thermal atomic layer deposition (ALD), in growth on one face of the film itself, so it says nothing of nucleation on another material. Its values are calculated, and use a measurement only where they say so. The precursor and the process may never have been tried, and volatility wasn't calculated. * marks an adsorbed species, (g) a gas and (s) a solid. Formulas show which atoms are joined, and no multiple bonds.", "caveat": "In rev-vdW-DF2's tests of this slab with Cl, CO and an adatom, a finer k-mesh than the energies' moved an energy of adsorption by up to 0.02 eV (1.0%), a wider cell (where the site was the same) by 0.05 eV (2.3%), and more held layers by 0.06 eV (2.9%), where the percentages are of those energies' mean size.", "series": ["Thermal ALD on Ir(111) with CH3CH2I and then H2, in which the metal's precursor changes", "Thermal ALD on Ir(111) from Ir(MeCp)(cod), in which the co-reactant changes", "Thermal ALD from Ir(MeCp)(cod) and CH3CH2I and then H2, in which the film or its face changes"], "conditions": "Ir(MeCp)(cod) at 10 Pa for 2 s, then CH3CH2I at 100 Pa for 10 s, then H2 at 100 Pa for 10 s, each followed by 5 s in vacuum.", "method": {"slab": "The slab was cut from the crystal at rev-vdW-DF2's lattice (a = 3.859 Å), and is 11.1 Å thick, with its lowest 67% of atoms held.", "dft": "Plane-wave PAW DFT in our DFT code. Each adsorbed fragment and each step was calculated alone on a slab about 11 to 14 Å wide. Learned potentials proposed poses and paths, and rev-vdW-DF2 gave the structures and the adsorbates' harmonic vibrations. r²SCAN+rVV10, optB88-vdW and RPBE are single points on those. optB88-vdW is close kin to rev-vdW-DF2, so their agreement shows little. RPBE has no dispersion, and can leave a molecule unbound on those structures, which acts as a false barrier to its landing, so its kinetics means little for bulky precursors.", "network": "The steps were listed by rule: the loss of each ligand, the scissions of small fragments, chosen transfers of H and of ligands, and the ways to volatile products. A step outside that list may be faster. A metal complex or silane that any of our cycles doses is taken only in the pose in which it lands, even where a step makes it on the face. Some have a form that is lower by 0.2 to about 2 eV, so such a step can be far too slow. A larger ligand breaks down only by the one or two routes that a rough search with the learned potential PET-MAD found easiest, and takes H in one order. That choice matters: for one Ru precursor, adding other cycles' carbon fragments cut the growth 7 to 600 times, and the precursor's own deposition thousands of times.", "rates": "Harmonic transition-state theory, on the adsorbates' own modes less a saddle's lowest, with those under 50 cm⁻¹ raised to that, and ideal gases with their full entropy. There's no tunnelling, and equivalent paths count once. Diffusion and a molecule's landing in its adsorbed state are assumed to have no barrier. An atom joins or leaves a solid, with no barrier, as a bare adatom. On a flat face a lone one usually lies well above the solid, so the last ligand may leave more easily at a real step or island. A metal atom can also do so with one of the face's O, as at a kink, and in a further run with one halogen. Either can give etching, which may or may not be real. Where DFT's layers of a compound film's own elements, or of Al or Zn, gather into islands, atoms also pass straight between those and the solids, which can speed etching as well as growth, though a step's values are a lone adatom's. Other atoms first have to leave theirs.", "simulation": "Our own mean-field rate equations, with 15 sites a nm² and nothing fitted to measurements, ran from the clean face for up to 100 cycles. Residues can go on building up for thousands, so even a growth that isn't marked as still changing may later fall, or stop. By-products never return, one with a metal, Si or B but no C or H leaves no faster than its vapour pressure in that functional allows (where it isn't also a reactant, and the calculated solids and 100 Pa of O2 can make it up; RPBE's is often many powers of ten above the others', and can give false etching), and the face keeps its structure. In a cycle, residues stay on top and block the face, and a solid that their chemical potentials favour is only noted. The precursor was also run by itself, on the steps that all its cycles on this face share, and once more with its metal's carbides, nitrides, oxides and phosphides free to grow and one atomic layer of the film within reach. Any carbon of its own can also become graphite, with no barrier, in a third such run, and in no other. In those three its own O, and its N except on a nitride, are crowded as its other fragments are. No other solid has a surface of its own, so the model can miss the growth of an oxide that ends a real window. The cycles ended sooner only where they repeated exactly, or were very slow to integrate. Any others are marked as still changing if their deposit varied by over 5% plus 0.005 atoms a nm² in the last 30, unless they swing. A swing's mean can depend on the time steps. Bare foreign adatoms that are under 1e-20 a site name no solid, unless the face also holds islands of them, or bare carbon chains.", "crowding": "A fragment's binding weakens as in DFT's layers of it, or of one with the same two or more atoms other than H, and steeply beyond the densest, which a small cell can make too sharp for a large ligand. Any other, and NH3, is raised by the layer's spreading pressure times its van der Waals footprint, and if it's volatile by at most its binding. Any attraction in DFT's layers is left out, unless single atoms gather into islands. A gas with a calculated vapour pressure counts as volatile above 1e-4 Pa, a sharp switch that can itself start or stop the growth. Only this cycle's own layers lend their curves, so another cycle on this face may crowd the same fragment differently. A molecule that may lie on top of the layer takes almost no room, so one that evaporates slowly can pile up past a layer. A metal complex's saddle is raised as its reactants are, and any other by the mean of its two sides. There are no hydrogen bonds between unlike species, so NH3 and H2O are hindered too much. In 5678 of our rev-vdW-DF2 calculations of a fragment or a saddle in a layer of another, made after this rule was chosen, the mean rise was 0.52 eV, and 0.80 eV by this rule, whose mean error was 0.50 eV (77% of the rises' mean size). 40% of those layers were of O, CO, Cl or F, and 75% on pure metals. A full layer can jam, since a step's products need their whole size in it, which can give a false lack of growth. Growth can be very sensitive to those sizes: making one residue 7% smaller cut one cycle's a hundredfold, and giving fragments that differ only in H their own sizes, in place of one, moved some onsets by over 200 K, in several functionals alike. The model also assumes that H crowds only H, that bare metal atoms crowd only each other, that a co-reactant's own O, N, halogen, Si, B, Al or Zn species crowd only each other (but for O beside a halide or oxide precursor), and that all the rest crowd each other. In DFT's layers those groups do crowd each other. The assumption stands in for a real layer's defects and for reactions on top of it, so the groups' amounts can add up to more than a real face holds. One further run has a single group. Where a layer was calculated in two cells, and its lone fragment binds more strongly in the wider one than in the narrower, that gain counts as part of the crowding here, also for the fragments that take its curve, and so isn't in the printed steps."}, "checks_against_measurements": ["This model missed our pass mark against published processes (70% of each outcome right, and temperatures within 50 K, better than guessing their median and 75% in order). So did an earlier version, whose cases guided its changes. It ran at its own doses, on flat faces, and is fitted to no case, but wasn't built blind to any. Growth counted, self-limited or not, at any temperature that the paper tried, unless one foreign solid stayed favoured. The figures are rev-vdW-DF2's. Its new cases are too few for a pass. Of 6 processes that grew the metal, it grew it in 3, but all of those are just old cases with one more dose. In 6 that grew an oxide or a nitride, it grew no metal, but nothing else either. For 7 precursors, its temperatures of decomposition were a mean 219 K from the published ones (42% of the absolute temperature; +162 K with its sign), or 120 K (23%; +40 K) if their carbon can become graphite, against 85 K for guessing their median. Many of the published ones are only upper bounds, and one is disputed. On the old cases, which are no test of the changes, it grew the metal in 19 of the 24 that did (RPBE in 4, and rev-vdW-DF2 in 2 if every adsorbate crowds every other), and wrongly in 3 of the 11 that didn't. It was off by 78 K (16%; +58 K) in 18 lowest reported temperatures of growth, against 47 K for guessing, and by 267 K (50%; +255 K) in 8 of decomposition, or 126 K (24%; +37 K) with graphite, against 86 K. Temperatures outside 50 to 650 °C count as those ends, and without graphite 9 of the 15 precursors didn't decompose below 650 °C. Most of the processes that grew the metal burn the ligands of Ru, Rh or Ir, and none confirms the model's growth from a chloride, or of a silicide or an aluminide.", "Against the tabulated enthalpies of 26 whole reactions of 12 precursors (halides, carbonyls and RuO₄), for each molecule of precursor, the mean absolute error was 1.57 eV (47% of the mean size) in rev-vdW-DF2, 1.59 (47%) in r²SCAN+rVV10, 1.94 (57%) in optB88-vdW and 1.76 (52%) in RPBE. Every one was too far uphill in every method, so the methods' spread doesn't show this error. VASP repeated three of them in all but RPBE, and was a further 0.05 to 0.36 eV uphill (2% to 13% of the error). In rev-vdW-DF2, 93 differences between them of over 0.3 eV (5.1 on average) were 15% off, and 95% had the right sign. So rev-vdW-DF2 missed our pass mark (0.5 eV and 15%). For 3 that burn two precursors' ligands, the mean absolute error was 5.53 eV (8.9% of the mean size) in rev-vdW-DF2, 4.46 (7.1%) in r²SCAN+rVV10, 5.67 (9.1%) in optB88-vdW and 4.88 (7.8%) in RPBE. So rev-vdW-DF2 missed our pass mark (the same).", "Against 15 barriers of small molecules on Ru, Rh, Ir and NiAl, derived from measurements (three are those of functionals that match molecular beams, one of them RPBE), the mean absolute error was 0.41 eV (46% of the mean size) in rev-vdW-DF2, 0.50 (55%) in r²SCAN+rVV10, 0.35 (39%) in optB88-vdW and 0.16 (18%) in RPBE. On average rev-vdW-DF2 put the 7 from the gas 0.56 eV (77%) too low, the 5 splittings on the surface 0.29 eV (31%) too low and the 3 recombinations 0.28 eV (22%) too high. In rev-vdW-DF2, 29 differences between them of over 0.2 eV (0.87 on average) were 58% off, and 86% had the right sign. So rev-vdW-DF2 missed our pass mark (0.2 eV and 25%, with differences under 50% off and 85% right in sign). RPBE met it. Trends between faces are barely tested. No measured case had a halogen, a precursor or a large ligand, or was on Mo or a silicide.", "Against 9 binding energies of H, O and small molecules on Ru, Rh and Ir, derived from measurements, the mean absolute error was 0.33 eV (29% of the mean size) in rev-vdW-DF2, 0.49 (43%) in r²SCAN+rVV10, 0.33 (29%) in optB88-vdW and 0.29 (25%) in RPBE. In rev-vdW-DF2, all of them were too strong. RPBE's error is mostly that of NH₃ and two alkanes, which it binds too weakly or not at all. In rev-vdW-DF2, 7 differences between them of over 0.2 eV (0.61 on average) were 25% off, and 100% had the right sign. So rev-vdW-DF2 missed our pass mark (0.2 eV and 25%, with differences under 50% off and 85% right in sign). Trends between faces are barely tested. No measured case had a halogen, a precursor or a large ligand, or was on Mo or a compound."], "this_network": {"fragments": 80, "steps": {"with a saddle": 93, "with no saddle on their lowest proposed path": 1, "with an estimated top": 3, "dropped, since a fragment of theirs falls apart by itself": 3}, "layers": 9}, "how_steps_are_given": "Each functional's list is the reaction energy and the barrier (electronic, in eV), and log10 of the rate constant per second at 200, 300 and 400 °C. All are for the bare face, and count from reactants that lie apart, so crowding changes them. A rate is the constant times each reactant's coverage, and a landing's is for one site at its dose's pressure. The bonds and the prefactor are rev-vdW-DF2's, and the prefactor goes with the electronic barrier at 300 °C. The lists of fastest steps rank only scissions, chosen transfers and desorption, and not additions or most other reverse steps, which may be faster.", "cycle": {"simulation": "rev-vdW-DF2's at 400 °C", "outcome": "self-limited growth, with solid C favoured", "its last cycle's balance for each Ir atom, to two figures, without traces but with side reactions, which an endless supply of gas can make huge": "Ir(MeCp)(cod)(g) + 0.73 CH3CH2I(g) + 16 H2(g) → Ir(s) + 1.8 C2H4(g) + 12 CH4(g) + 0.73 HI(g)", "route": "One closed route along that cycle's net flows, for one unit of Ir. Others run beside it, so its net reaction needn't be the balance. On balance this route takes up no CH3CH2I.", "net": {"reaction": "Ir(MeCp)(cod)(g) + 37/2 H2(g) → Ir(s) + 14 CH4(g)", "electronic energy, and free energy at 200, 300 and 400 °C with each gas at 1 bar, in eV": {"rev-vdW-DF2": [-14.79, -10.08, -9.65, -9.15], "r²SCAN+rVV10": [-16.59, -11.88, -11.45, -10.95], "optB88-vdW": [-14.78, -10.07, -9.64, -9.14], "RPBE": [-16.85, -12.14, -11.71, -11.22]}, "agreement": "The functionals agree on the sign at 300 °C, where they differ by up to 2.07 eV, or 20% of its mean size.", "by_other_methods": {"about": "Enthalpy at 298 K, partly from measurement. The gases and the solid's free atoms are in each method, in Gaussians, with rev-vdW-DF2's vibrations. The atoms condense by their elements' measured enthalpies of sublimation (CRC Handbook, 2000), and a compound forms from its elements in rev-vdW-DF2. It has no spin–orbit coupling, whose lowering of a heavy atom would put deposition further downhill. No rate or simulation uses it. Against the tabulated enthalpies of 12 reductions of gaseous halides and oxides by H₂, the mean absolute error was 0.46 eV (20% of the mean size) in ωB97M-V, 0.55 (23%) in ωB97M(2) and 0.35 (15%) in CCSD(T). So ωB97M-V missed our pass mark (0.5 eV and 15%). On the 26 reactions by which the slabs' methods were checked, the mean absolute error was 0.72 eV (21% of the mean size) in ωB97M-V, 0.85 (25%) in ωB97M(2) and 0.32 (9.4%) in CCSD(T). On the 3 that burn ligands, the mean absolute error was 1.68 eV (2.7% of the mean size) in ωB97M-V, 1.68 (2.7%) in ωB97M(2) and 0.32 (2.1%) in CCSD(T) (on the 1 that gave a value). No scored case had Rh or Ir.", "enthalpy_at_25_°C_eV": {"CCSD(T)": -12.64, "ωB97M-V": -13.34, "ωB97M(2)": -12.47}}}, "doses": [{"dose": "Ir(MeCp)(cod)", "sum": "Ir(MeCp)(cod)(g) + C* → Ir(s) + CCHCHCHC* + 5/2 CCHCHC* + 11/2 H2(g)", "steps": [{"step": "Ir(MeCp)(cod)(g) → Ir(MeCp)(cod)*", "rev-vdW-DF2": [-1.29, 0.0, 3.6, 3.6, 3.5], "r²SCAN+rVV10": [-1.65, 0.0, 3.6, 3.6, 3.5], "optB88-vdW": [-1.37, 0.0, 3.6, 3.6, 3.5], "RPBE": [0.44, 0.44, -6.0, -5.1, -4.5]}, {"step": "Ir(MeCp)(cod)* → Ir(cyclo[CCH2CH2CHCHCH2CH2CH])(MeCp)* + H*", "note": "Its lowest proposed path had no saddle. Any further barrier is the height of a pose on that path over the lowest one.", "rev-vdW-DF2": [-2.64, 10.0, 10.4, 10.7], "r²SCAN+rVV10": [-3.0, 0.13, 12.0, 12.0, 12.1], "optB88-vdW": [-2.48, 0.55, 7.5, 8.3, 8.9], "RPBE": [-1.18, 1.57, -3.4, -0.6, 1.3], "log10_prefactor": 13.1}, {"step": "Ir(cyclo[CCH2CH2CHCHCH2CH2CH])(MeCp)* → Ir(MeCp)* + cyclo[CCH2CH2CHCHCH2CH2CH]*", "note": "Its top isn't a converged saddle, but is held where a learned potential's was.", "rev-vdW-DF2": [0.08, 1.78, -4.5, -1.2, 1.1], "r²SCAN+rVV10": [0.06, 1.84, -5.1, -1.7, 0.7], "optB88-vdW": [0.09, 1.72, -3.8, -0.7, 1.6], "RPBE": [-0.41, 1.53, -1.9, 0.9, 2.9], "log10_prefactor": 14.4}, {"step": "cyclo[CCH2CH2CHCHCH2CH2CH]* → cyclo[CCH2CH2CHCCH2CH2CH]* + H*", "rev-vdW-DF2": [-0.47, 0.14, 12.6, 12.7, 12.7], "r²SCAN+rVV10": [-0.57, 0.07, 13.0, 13.1, 13.1], "optB88-vdW": [-0.37, 0.25, 11.4, 11.7, 11.8], "RPBE": [-0.28, 0.3, 10.9, 11.2, 11.5], "bonds_at_the_saddle": "C–H 1.40 Å", "log10_prefactor": 13.9}, {"step": "cyclo[CCH2CH2CHCCH2CH2CH]* → cyclo[CCH2CH2CHCCHCH2CH]* + H*", "rev-vdW-DF2": [-0.38, 0.32, 10.5, 11.0, 11.3], "r²SCAN+rVV10": [-0.43, 0.3, 10.7, 11.1, 11.4], "optB88-vdW": [-0.33, 0.41, 9.6, 10.2, 10.7], "RPBE": [-0.3, 0.4, 9.7, 10.3, 10.7], "bonds_at_the_saddle": "C–H 1.51 Å", "log10_prefactor": 13.8}, {"step": "cyclo[CCH2CH2CHCCHCH2CH]* → cyclo[CCCH2CH2CCHCH2CH]* + H*", "rev-vdW-DF2": [-0.29, 0.32, 10.6, 11.1, 11.4], "r²SCAN+rVV10": [-0.42, 0.21, 11.7, 12.0, 12.2], "optB88-vdW": [-0.24, 0.41, 9.7, 10.3, 10.8], "RPBE": [-0.27, 0.36, 10.2, 10.8, 11.2], "bonds_at_the_saddle": "C–H 1.46 Å", "log10_prefactor": 13.9}, {"step": "cyclo[CCCH2CH2CCHCH2CH]* → cyclo[CCCH2CH2CCCH2CH]* + H*", "rev-vdW-DF2": [-0.07, 0.69, 6.9, 8.0, 8.8], "r²SCAN+rVV10": [-0.18, 0.62, 7.6, 8.6, 9.3], "optB88-vdW": [-0.02, 0.77, 6.0, 7.3, 8.2], "RPBE": [-0.04, 0.74, 6.3, 7.5, 8.4], "bonds_at_the_saddle": "C–H 1.39 Å", "log10_prefactor": 14.0}, {"step": "cyclo[CCCH2CH2CCCH2CH]* → CCH2CH2CCCH2CHC*", "rev-vdW-DF2": [-0.8, 1.03, 2.8, 4.6, 5.9], "r²SCAN+rVV10": [-0.93, 1.01, 2.9, 4.7, 6.0], "optB88-vdW": [-0.78, 1.07, 2.3, 4.3, 5.6], "RPBE": [-0.93, 1.03, 2.8, 4.6, 5.9], "bonds_at_the_saddle": "C–C 1.93 Å", "log10_prefactor": 13.6}, {"step": "CCH2CH2CCCH2CHC* → CCH2CH2CCCHCHC* + H*", "rev-vdW-DF2": [0.07, 1.09, 3.6, 5.4, 6.6], "r²SCAN+rVV10": [0.11, 1.2, 2.4, 4.3, 5.7], "optB88-vdW": [0.02, 1.11, 3.4, 5.1, 6.4], "RPBE": [0.02, 1.12, 3.2, 5.0, 6.3], "bonds_at_the_saddle": "C–H 1.46 Å", "log10_prefactor": 14.9}, {"step": "CCH2CH2CCCHCHC* → CCH2CH2C* + CCHCHC*", "rev-vdW-DF2": [-0.35, 1.54, -2.4, 0.3, 2.3], "r²SCAN+rVV10": [-0.51, 1.61, -3.2, -0.3, 1.7], "optB88-vdW": [-0.17, 1.6, -3.1, -0.3, 1.8], "RPBE": [-0.23, 1.59, -3.0, -0.1, 1.9], "bonds_at_the_saddle": "C–C 1.94 Å", "log10_prefactor": 13.9}, {"step": "Ir(MeCp)* → Ir(cyclo[C(CH2)CHCHCHCH])* + H*", "rev-vdW-DF2": [0.12, 0.96, 3.4, 4.9, 6.0], "r²SCAN+rVV10": [0.01, 1.03, 2.7, 4.4, 5.5], "optB88-vdW": [0.18, 0.98, 3.2, 4.8, 5.9], "RPBE": [0.49, 1.1, 1.9, 3.7, 5.0], "bonds_at_the_saddle": "C–H 1.94 Å", "log10_prefactor": 13.4}, {"step": "Ir(cyclo[C(CH2)CHCHCHCH])* → Ir* + cyclo[C(CH2)CHCHCHCH]*", "rev-vdW-DF2": [0.07, 1.01, 1.9, 3.5, 4.7], "r²SCAN+rVV10": [0.05, 1.06, 1.4, 3.1, 4.4], "optB88-vdW": [0.14, 1.14, 0.5, 2.4, 3.8], "RPBE": [0.63, 1.66, -5.0, -2.1, -0.1], "bonds_at_the_saddle": "Ir–C 2.20 Å", "log10_prefactor": 12.5}, {"step": "cyclo[C(CH2)CHCHCHCH]* → cyclo[C(CH)CHCHCHCH]* + H*", "rev-vdW-DF2": [0.59, 1.1, 2.6, 4.4, 5.7], "r²SCAN+rVV10": [0.54, 1.11, 2.6, 4.4, 5.7], "optB88-vdW": [0.68, 1.21, 1.4, 3.4, 4.9], "RPBE": [0.67, 1.19, 1.7, 3.7, 5.1], "bonds_at_the_saddle": "C–H 1.51 Å", "log10_prefactor": 14.1}, {"step": "cyclo[C(CH)CHCHCHCH]* → cyclo[C(C)CHCHCHCH]* + H*", "rev-vdW-DF2": [0.02, 0.63, 7.7, 8.7, 9.4], "r²SCAN+rVV10": [-0.04, 0.61, 8.0, 8.9, 9.6], "optB88-vdW": [0.08, 0.71, 6.9, 8.0, 8.8], "RPBE": [0.07, 0.69, 7.1, 8.2, 9.0], "bonds_at_the_saddle": "C–H 1.49 Å", "log10_prefactor": 14.3}, {"step": "cyclo[C(C)CHCHCHCH]* → cyclo[C(C)CCHCHCH]* + H*", "rev-vdW-DF2": [0.34, 0.98, 4.6, 6.3, 7.4], "r²SCAN+rVV10": [0.34, 1.02, 4.2, 5.9, 7.1], "optB88-vdW": [0.28, 0.96, 4.9, 6.5, 7.6], "RPBE": [0.17, 0.84, 6.1, 7.5, 8.5], "bonds_at_the_saddle": "C–H 1.47 Å", "log10_prefactor": 14.9}, {"step": "cyclo[C(C)CCHCHCH]* → CCHCHCHCC*", "rev-vdW-DF2": [-0.29, 0.95, 4.1, 5.8, 7.0], "r²SCAN+rVV10": [-0.3, 1.03, 3.2, 5.1, 6.4], "optB88-vdW": [-0.37, 0.93, 4.3, 6.0, 7.2], "RPBE": [-0.51, 0.8, 5.7, 7.1, 8.2], "bonds_at_the_saddle": "C–C 1.96 Å", "log10_prefactor": 14.2}, {"step": "CCHCHCHCC* → CCHCHCHC* + C*", "rev-vdW-DF2": [-0.56, 0.9, 4.0, 5.6, 6.7], "r²SCAN+rVV10": [-0.75, 0.92, 3.8, 5.4, 6.6], "optB88-vdW": [-0.4, 1.0, 3.0, 4.8, 6.0], "RPBE": [-0.23, 1.04, 2.5, 4.4, 5.7], "bonds_at_the_saddle": "C–C 1.92 Å", "log10_prefactor": 13.5}, {"step": "CCH2CH2C* → CCH2CHC* + H*", "rev-vdW-DF2": [0.28, 0.99, 3.7, 5.4, 6.5], "r²SCAN+rVV10": [0.16, 0.93, 4.4, 5.9, 6.9], "optB88-vdW": [0.35, 1.08, 2.8, 4.6, 5.9], "RPBE": [0.43, 1.15, 2.1, 4.0, 5.3], "bonds_at_the_saddle": "C–H 1.63 Å", "log10_prefactor": 14.1}, {"step": "CCH2CHC* → CCHCHC* + H*", "rev-vdW-DF2": [-0.14, 0.8, 5.8, 7.1, 8.0], "r²SCAN+rVV10": [-0.23, 0.75, 6.4, 7.6, 8.4], "optB88-vdW": [-0.08, 0.9, 4.8, 6.2, 7.3], "RPBE": [-0.02, 0.93, 4.5, 6.0, 7.0], "bonds_at_the_saddle": "C–H 1.47 Å", "log10_prefactor": 14.1}, {"step": "C* + H* → CH*", "rev-vdW-DF2": [-0.47, 0.63, 6.5, 7.6, 8.4], "r²SCAN+rVV10": [-0.37, 0.68, 6.0, 7.2, 8.1], "optB88-vdW": [-0.5, 0.66, 6.2, 7.3, 8.2], "RPBE": [-0.54, 0.62, 6.6, 7.7, 8.5], "bonds_at_the_saddle": "C–H 1.53 Å", "log10_prefactor": 13.2}, {"step": "CH* + C* → CHC*", "times": "1/2", "rev-vdW-DF2": [0.72, 1.44, -2.3, 0.4, 2.3], "r²SCAN+rVV10": [0.79, 1.53, -3.2, -0.4, 1.6], "optB88-vdW": [0.68, 1.41, -2.0, 0.6, 2.5], "RPBE": [0.65, 1.41, -2.0, 0.7, 2.5], "bonds_at_the_saddle": "C–C 2.29 Å", "log10_prefactor": 13.0}, {"step": "CHC* + CH* → CHCHC*", "times": "1/2", "rev-vdW-DF2": [0.0, 1.27, -0.5, 1.8, 3.4], "r²SCAN+rVV10": [0.08, 1.4, -1.9, 0.7, 2.5], "optB88-vdW": [-0.05, 1.25, -0.3, 2.0, 3.6], "RPBE": [-0.01, 1.27, -0.6, 1.8, 3.4], "bonds_at_the_saddle": "C–C 2.00 Å", "log10_prefactor": 13.0}, {"step": "CHCHC* + C* → CCHCHC*", "times": "1/2", "rev-vdW-DF2": [-0.53, 1.12, 1.2, 3.2, 4.7], "r²SCAN+rVV10": [-0.42, 1.27, -0.4, 1.9, 3.6], "optB88-vdW": [-0.54, 1.12, 1.2, 3.3, 4.7], "RPBE": [-0.57, 1.12, 1.2, 3.3, 4.7], "bonds_at_the_saddle": "C–C 2.13 Å", "log10_prefactor": 13.1}, {"step": "2 H* → H2*", "times": "11/2", "rev-vdW-DF2": [0.96, 1.01, 4.0, 6.0, 7.3], "r²SCAN+rVV10": [1.18, 1.19, 2.2, 4.4, 6.0], "optB88-vdW": [0.88, 0.95, 4.7, 6.5, 7.8], "RPBE": [0.77, 0.93, 4.9, 6.7, 7.9], "bonds_at_the_saddle": "H–H 0.76 Å", "log10_prefactor": 14.9}, {"step": "H2* → H2(g)", "times": "11/2", "rev-vdW-DF2": [0.05, 0.05, 11.1, 11.0, 11.0], "r²SCAN+rVV10": [0.06, 0.06, 11.0, 10.9, 10.9], "optB88-vdW": [0.06, 0.06, 11.0, 10.9, 10.9], "RPBE": [-0.02, 0.0, 11.8, 11.6, 11.5], "log10_prefactor": 11.4}, {"step": "Ir* → Ir(s)", "reaction_energy_eV": {"rev-vdW-DF2": -1.83, "r²SCAN+rVV10": -1.93, "optB88-vdW": -1.73, "RPBE": -1.72}}]}, {"dose": "H2", "sum": "CCHCHCHC* + 5/2 CCHCHC* + 24 H2(g) → 14 CH4(g) + C*", "steps": [{"step": "CCHCHCHC* → CHCHCHC* + C*", "rev-vdW-DF2": [0.59, 1.66, -4.9, -1.9, 0.2], "r²SCAN+rVV10": [0.45, 1.64, -4.8, -1.8, 0.3], "optB88-vdW": [0.71, 1.67, -5.1, -2.1, 0.1], "RPBE": [0.73, 1.72, -5.6, -2.5, -0.3], "bonds_at_the_saddle": "C–C 2.58 Å", "log10_prefactor": 12.6}, {"step": "H2(g) → H2*", "times": "24", "rev-vdW-DF2": [-0.05, 0.0, 5.8, 5.7, 5.7], "r²SCAN+rVV10": [-0.06, 0.0, 5.8, 5.7, 5.7], "optB88-vdW": [-0.06, 0.0, 5.8, 5.7, 5.7], "RPBE": [0.02, 0.02, 5.8, 5.7, 5.7]}, {"step": "H2* → 2 H*", "times": "24", "rev-vdW-DF2": [-0.96, 0.06, 10.7, 10.8, 10.9], "r²SCAN+rVV10": [-1.18, 0.0, 11.3, 11.3, 11.3], "optB88-vdW": [-0.88, 0.07, 10.6, 10.7, 10.8], "RPBE": [-0.77, 0.16, 9.6, 9.9, 10.1], "bonds_at_the_saddle": "H–H 0.76 Å", "log10_prefactor": 11.3}, {"step": "CCHCHC* + H* → CHCHCHC*", "times": "5/2", "rev-vdW-DF2": [0.28, 0.6, 6.7, 7.8, 8.5], "r²SCAN+rVV10": [0.36, 0.63, 6.4, 7.5, 8.3], "optB88-vdW": [0.21, 0.64, 6.3, 7.4, 8.2], "RPBE": [0.22, 0.61, 6.5, 7.7, 8.4], "bonds_at_the_saddle": "C–H 1.46 Å", "log10_prefactor": 13.0}, {"step": "CHCHCHC* → CHCHC* + CH*", "times": "7/2", "rev-vdW-DF2": [-0.22, 0.89, 4.4, 6.0, 7.1], "r²SCAN+rVV10": [-0.3, 0.92, 4.0, 5.7, 6.8], "optB88-vdW": [-0.18, 0.94, 3.8, 5.5, 6.7], "RPBE": [-0.19, 0.93, 3.9, 5.6, 6.7], "bonds_at_the_saddle": "C–C 1.95 Å", "log10_prefactor": 13.7}, {"step": "CHCHC* → CHC* + CH*", "times": "7/2", "rev-vdW-DF2": [0.0, 1.27, 0.6, 2.9, 4.5], "r²SCAN+rVV10": [-0.08, 1.32, 0.2, 2.5, 4.1], "optB88-vdW": [0.05, 1.3, 0.4, 2.7, 4.3], "RPBE": [0.01, 1.29, 0.5, 2.8, 4.4], "bonds_at_the_saddle": "C–C 2.00 Å", "log10_prefactor": 14.1}, {"step": "CHC* + H* → C2H2*", "times": "7/2", "rev-vdW-DF2": [-0.56, 0.78, 5.0, 6.4, 7.4], "r²SCAN+rVV10": [-0.46, 0.82, 4.5, 6.0, 7.1], "optB88-vdW": [-0.61, 0.83, 4.4, 5.9, 7.0], "RPBE": [-0.61, 0.81, 4.7, 6.1, 7.1], "bonds_at_the_saddle": "C–H 1.48 Å", "log10_prefactor": 13.2}, {"step": "C2H2* → 2 CH*", "times": "7/2", "rev-vdW-DF2": [-0.63, 0.63, 6.7, 7.7, 8.5], "r²SCAN+rVV10": [-0.71, 0.61, 6.9, 7.9, 8.7], "optB88-vdW": [-0.56, 0.67, 6.2, 7.4, 8.2], "RPBE": [-0.58, 0.66, 6.4, 7.5, 8.3], "bonds_at_the_saddle": "C–C 2.33 Å", "log10_prefactor": 13.3}, {"step": "CH* + H* → CH2*", "times": "14", "rev-vdW-DF2": [0.74, 0.82, 3.5, 5.1, 6.3], "r²SCAN+rVV10": [0.85, 0.91, 2.5, 4.3, 5.6], "optB88-vdW": [0.67, 0.78, 3.9, 5.5, 6.5], "RPBE": [0.67, 0.77, 4.0, 5.5, 6.6], "bonds_at_the_saddle": "C–H 1.13 Å", "log10_prefactor": 12.3}, {"step": "CH2* + H* → CH3*", "times": "14", "rev-vdW-DF2": [0.09, 0.4, 8.4, 9.2, 9.7], "r²SCAN+rVV10": [0.17, 0.41, 8.4, 9.1, 9.7], "optB88-vdW": [0.0, 0.43, 8.1, 8.9, 9.5], "RPBE": [-0.06, 0.39, 8.6, 9.3, 9.8], "bonds_at_the_saddle": "C–H 1.51 Å", "log10_prefactor": 12.7}, {"step": "CH3* + H* → CH4*", "times": "14", "rev-vdW-DF2": [0.13, 0.71, 5.5, 6.8, 7.7], "r²SCAN+rVV10": [0.25, 0.75, 5.1, 6.5, 7.4], "optB88-vdW": [0.08, 0.77, 4.9, 6.3, 7.3], "RPBE": [-0.22, 0.69, 5.7, 7.0, 7.9], "bonds_at_the_saddle": "C–H 1.51 Å", "log10_prefactor": 13.0}, {"step": "CH4* → CH4(g)", "times": "14", "rev-vdW-DF2": [0.14, 0.14, 11.4, 11.5, 11.5], "r²SCAN+rVV10": [0.19, 0.19, 10.9, 11.0, 11.1], "optB88-vdW": [0.18, 0.18, 11.0, 11.1, 11.2], "RPBE": [-0.09, 0.0, 13.0, 13.1, 13.1], "log10_prefactor": 12.7}]}]}, "competing_reactions": {"fastest_steps_of_each_reactant_and_ligand": {"Ir(MeCp)(cod)*": [{"step": "Ir(MeCp)(cod)* → Ir(cyclo[CCH2CH2CHCHCH2CH2CH])(MeCp)* + H*", "values": "as above"}, {"step": "Ir(MeCp)(cod)* → Ir(cyclo[C(CH2)CHCHCHCH])(cod)* + H*", "rev-vdW-DF2": [-2.85, 0.61, 6.8, 7.9, 8.7], "r²SCAN+rVV10": [-3.22, 0.57, 7.2, 8.2, 8.9], "optB88-vdW": [-2.68, 0.7, 5.8, 7.1, 8.0], "RPBE": [-1.47, 0.61, 6.7, 7.9, 8.6], "bonds_at_the_saddle": "C–H 1.43 Å", "log10_prefactor": 13.2}, {"step": "Ir(MeCp)(cod)* → Ir(MeCp)(cod)(g)", "rev-vdW-DF2": [1.29, 1.29, 4.1, 6.5, 8.2], "r²SCAN+rVV10": [1.65, 1.65, 0.3, 3.4, 5.6], "optB88-vdW": [1.37, 1.37, 3.3, 5.9, 7.6], "RPBE": [-0.44, 0.0, 13.0, 13.1, 13.1], "log10_prefactor": 17.9}], "CH3CH2I*": [{"step": "CH3CH2I* → C2H5* + I*", "note": "In DFT further bonds parted beyond its top.", "rev-vdW-DF2": [-1.28, 0.21, 11.5, 11.7, 11.9], "r²SCAN+rVV10": [-1.45, 0.22, 11.3, 11.6, 11.8], "optB88-vdW": [-1.26, 0.23, 11.2, 11.5, 11.7], "RPBE": [-1.07, 0.28, 10.7, 11.1, 11.3], "bonds_at_the_saddle": "C–I 2.57 Å", "log10_prefactor": 13.5}, {"step": "CH3CH2I* → CH2CH2I* + H*", "note": "In DFT further bonds parted beyond its top.", "rev-vdW-DF2": [-0.15, 0.22, 11.4, 11.6, 11.8], "r²SCAN+rVV10": [-0.26, 0.23, 11.3, 11.6, 11.8], "optB88-vdW": [-0.14, 0.24, 11.2, 11.5, 11.7], "RPBE": [0.1, 0.29, 10.6, 11.0, 11.3], "bonds_at_the_saddle": "C–H 1.19 Å", "log10_prefactor": 13.5}, {"step": "CH3CH2I* → CH3CH2I(g)", "rev-vdW-DF2": [1.17, 1.17, 4.3, 6.4, 7.8], "r²SCAN+rVV10": [1.42, 1.42, 1.7, 4.2, 5.9], "optB88-vdW": [1.13, 1.13, 4.8, 6.7, 8.1], "RPBE": [0.15, 0.15, 13.0, 13.1, 13.1], "log10_prefactor": 16.7}], "H2*": [{"step": "H2* → H2(g)", "values": "as above"}, {"step": "H2* → 2 H*", "values": "as above"}], "(MeCp)*": [{"step": "(MeCp)* → cyclo[C(CH2)CHCHCHCH]* + H*", "rev-vdW-DF2": [-0.49, 0.51, 9.1, 9.9, 10.4], "r²SCAN+rVV10": [-0.62, 0.43, 9.9, 10.5, 11.0], "optB88-vdW": [-0.43, 0.61, 8.0, 9.0, 9.6], "RPBE": [-0.32, 0.66, 7.5, 8.5, 9.3], "bonds_at_the_saddle": "C–H 1.38 Å", "log10_prefactor": 14.3}], "cod*": [{"step": "cod* → cyclo[CCH2CH2CHCHCH2CH2CH]* + H*", "rev-vdW-DF2": [-0.43, 0.13, 12.6, 12.6, 12.6], "r²SCAN+rVV10": [-0.46, 0.09, 13.0, 12.9, 12.9], "optB88-vdW": [-0.35, 0.25, 11.3, 11.5, 11.7], "RPBE": [-0.35, 0.22, 11.5, 11.8, 11.9], "bonds_at_the_saddle": "C–H 1.46 Å", "log10_prefactor": 13.7}, {"step": "cod* → cod(g)", "rev-vdW-DF2": [2.07, 2.07, -2.9, 0.9, 3.6], "r²SCAN+rVV10": [2.54, 2.54, -7.9, -3.2, 0.1], "optB88-vdW": [1.95, 1.95, -1.6, 2.0, 4.5], "RPBE": [-0.05, 0.0, 13.0, 13.1, 13.1], "log10_prefactor": 19.2}]}, "the_precursor_alone": {"about": "One dose and purge of the precursor on the clean face at 400 °C, in rev-vdW-DF2's simulation.", "gases_given_off_less_taken_up_per_nm2": {"H2(g)": 7.5, "Ir(MeCp)(cod)(g)": -1.3, "cyclo[C(CH2)CHCHCHCH](g)": 0.049}, "left_on_each_nm2": {"CCHCHC*": 2.9, "CCHCHCHC*": 1.3}, "one_of_its_routes": "Ir(MeCp)(cod)(g) → Ir(s) + CCHCHCHC* + 9/4 CCHCHC* + 23/4 H2(g)", "steps": [{"step": "Ir(MeCp)(cod)(g) → Ir(MeCp)(cod)*", "values": "as above"}, {"step": "Ir(MeCp)(cod)* → Ir(cyclo[CCH2CH2CHCHCH2CH2CH])(MeCp)* + H*", "values": "as above"}, {"step": "Ir(cyclo[CCH2CH2CHCHCH2CH2CH])(MeCp)* → Ir(MeCp)* + cyclo[CCH2CH2CHCHCH2CH2CH]*", "values": "as above"}, {"step": "cyclo[CCH2CH2CHCHCH2CH2CH]* → cyclo[CCH2CH2CHCCH2CH2CH]* + H*", "values": "as above"}, {"step": "cyclo[CCH2CH2CHCCH2CH2CH]* → cyclo[CCH2CH2CHCCHCH2CH]* + H*", "values": "as above"}, {"step": "cyclo[CCH2CH2CHCCHCH2CH]* → cyclo[CCCH2CH2CCHCH2CH]* + H*", "values": "as above"}, {"step": "cyclo[CCCH2CH2CCHCH2CH]* → cyclo[CCCH2CH2CCCH2CH]* + H*", "values": "as above"}, {"step": "cyclo[CCCH2CH2CCCH2CH]* → CCH2CH2CCCH2CHC*", "values": "as above"}, {"step": "CCH2CH2CCCH2CHC* → CCH2CH2CCCHCHC* + H*", "values": "as above"}, {"step": "CCH2CH2CCCHCHC* → CCH2CH2C* + CCHCHC*", "values": "as above"}, {"step": "Ir(MeCp)* → Ir(cyclo[C(CH2)CHCHCHCH])* + H*", "values": "as above"}, {"step": "Ir(cyclo[C(CH2)CHCHCHCH])* → Ir* + cyclo[C(CH2)CHCHCHCH]*", "values": "as above"}, {"step": "cyclo[C(CH2)CHCHCHCH]* → cyclo[C(CH)CHCHCHCH]* + H*", "values": "as above"}, {"step": "cyclo[C(CH)CHCHCHCH]* → cyclo[C(C)CHCHCHCH]* + H*", "values": "as above"}, {"step": "cyclo[C(C)CHCHCHCH]* → cyclo[C(C)CCHCHCH]* + H*", "values": "as above"}, {"step": "cyclo[C(C)CCHCHCH]* → CCHCHCHCC*", "values": "as above"}, {"step": "CCHCHCHCC* → CCHCHCHC* + C*", "values": "as above"}, {"step": "CCH2CH2C* → CCH2CHC* + H*", "values": "as above"}, {"step": "CCH2CHC* → CCHCHC* + H*", "values": "as above"}, {"step": "C* + H* → CH*", "times": "1/2", "values": "as above"}, {"step": "CH* + C* → CHC*", "times": "1/4", "values": "as above"}, {"step": "CHC* + CH* → CHCHC*", "times": "1/4", "values": "as above"}, {"step": "CHCHC* + C* → CCHCHC*", "times": "1/4", "values": "as above"}, {"step": "2 H* → H2*", "times": "23/4", "values": "as above"}, {"step": "H2* → H2(g)", "times": "23/4", "values": "as above"}, {"step": "Ir* → Ir(s)", "values": "as above"}]}, "by_thermodynamics": {"about": "Each reactant's most favourable overall reaction by itself or with the film, whatever its rate, among the calculated solids and this network's gases, by rev-vdW-DF2's free energy at 300 °C.", "Ir(MeCp)(cod)": {"reaction": "Ir(MeCp)(cod)(g) → Ir(s) + 37/4 C(s) + 19/4 CH4(g)", "electronic energy, and free energy at 200, 300 and 400 °C with each gas at 1 bar, in eV": {"rev-vdW-DF2": [-5.68, -8.34, -8.84, -9.31], "r²SCAN+rVV10": [-5.86, -8.53, -9.02, -9.5], "optB88-vdW": [-5.87, -8.53, -9.03, -9.5], "RPBE": [-5.0, -7.67, -8.16, -8.64]}, "agreement": "The functionals agree on the sign at 300 °C, where they differ by up to 0.87 eV, or 10% of its mean size."}, "CH3CH2I": {"reaction": "CH3CH2I(g) → C(s) + CH4(g) + HI(g)", "electronic energy, and free energy at 200, 300 and 400 °C with each gas at 1 bar, in eV": {"rev-vdW-DF2": [-0.24, -0.93, -1.03, -1.14], "r²SCAN+rVV10": [-0.23, -0.91, -1.02, -1.12], "optB88-vdW": [-0.24, -0.92, -1.03, -1.14], "RPBE": [-0.18, -0.86, -0.97, -1.08]}, "agreement": "The functionals agree on the sign at 300 °C, where they differ by up to 0.06 eV, or 6% of its mean size."}, "H2": "none"}, "decomposition_in_the_gas": {"method": "Single points in Gaussian bases in our DFT code, on PBE0-D3(BJ) structures, for the single steps that a search with the learned potential OrbMol-v2 found likeliest. Saddles have transition-state theory's rates, and bonds that break without one a ceiling, from rejoining at every collision. The rates are for 10 Pa of the vapour in 100 Pa of N2, and are forward ones alone, so less is lost where the products rejoin. Surfaces, chains and routes of several steps aren't counted, and can be far faster. Against 5 measured rates of silanes' and aluminium alkyls' eliminations at high pressure, the rates were off by a mean factor of 18.1 in ωB97M-V, 19.8 in PBE0-D3(BJ) and 86.0 in r²SCAN-D4. As free-energy barriers, in ωB97M-V, 8 differences between them of over 0.2 eV (0.68 on average) were 29% off, and 100% had the right sign. So ωB97M-V missed our pass mark (tenfold, with differences under 50% off and 85% right in sign). No transition metal's rate was checked, nor the slowing at low pressure. These rates aren't in the simulation.", "Ir(MeCp)(cod)": {"fastest_at_400_°C": "Ir(MeCp)(cod) → Ir(cyclo[CH2CH2CHCHCH2CHCHCH])(MeCp) + H", "doubts": ["A cyclic diene can pass its hydrogens to the metal and on to another ligand, or lose them as H2, in several steps, which the total lacks."], "log10 of a ceiling on the calculated channels' forward rate per second at 200, 300 and 400 °C": {"ωB97M-V": [-23.8, -17.2, -12.4], "PBE0-D3(BJ)": [-21.4, -15.3, -10.9], "r²SCAN-D4": [-20.0, -14.2, -10.0], "ωB97M(2)": [-23.6, -16.8, -12.2]}}, "CH3CH2I": {"fastest_at_400_°C": "CH3CH2I → C2H5 + I", "log10 of a ceiling on the calculated channels' forward rate per second at 200, 300 and 400 °C": {"ωB97M-V": [-9.1, -5.1, -2.4], "PBE0-D3(BJ)": [-9.4, -5.3, -2.5], "r²SCAN-D4": [-8.0, -4.2, -1.5], "ωB97M(2)": [-10.2, -6.0, -3.1], "CCSD(T)": [-10.0, -5.8, -3.0]}}, "H2": {"fastest_at_400_°C": "H2 → 2 H", "log10 of a ceiling on the calculated channels' forward rate per second at 200, 300 and 400 °C": {"ωB97M-V": [-39.8, -31.6, -25.8], "PBE0-D3(BJ)": [-38.0, -30.1, -24.5], "r²SCAN-D4": [-39.4, -31.3, -25.6], "ωB97M(2)": [-39.8, -31.6, -25.8], "CCSD(T)": [-40.2, -31.9, -26.1]}}}}, "simulated_growth": {"about": "Simulated every 25 °C. Growth is the metal's atoms a nm² in the last cycle, and counts from 0.15. It's unlimited, as in chemical vapour deposition, if it's over 30 or if a dose of the precursor by itself still deposits over a quarter as much after 200 to 1,900 s of it, on the shared steps, which lack any traps or routes that this cycle's add. That deposit may then still be changing, by tenfold or more. What one reactant deposits otherwise is named at about that share, and etching is a net loss of the metal. Such rates assume an endless supply of gas. Self-limited growth needn't be saturated, since the cycle may clear the residues that stop a reactant by itself. A window is where growth is self-limited, the metal's share of the deposit is within 9 at.% of the film's, the precursor doesn't go on depositing with its residues, and no foreign solid is named. One is named only if it's favoured at the end of every dose (in unlimited growth, of the precursor's), among the elements and the incomplete set of compounds, nearly all binary, that were calculated. The face also has to hold over one atom a nm² of each of its foreign elements, even if only in whole ligands, so a solid may be favoured within a window too. Of several, the one that gains most for each of its atoms is named, though another may be more stable. Where the cycles swing, and no solid passes that test in all of them, one that passes it in over half of them is named. Wherever growth passed those tests as self-limited, up to five cycles were also run with the precursor's dose 100 times as long, and likewise with that of any co-reactant with Al or Zn. The precursor's part of a deposit is its metal, and that co-reactant's is all the rest. Unless that part was then under 4.5 atoms a nm², or under 7.5 times the usual growth, whole runs followed with the dose 10 and 100 times as long, and one that swings gives its mean. A rise from one length to the next is steep if each usual dose's length adds over 0.15 atoms a nm², and over a quarter of the usual growth. Growth doesn't count as self-limited where that part passes 45 atoms a nm² (80 for the precursor on a metal, with a co-reactant of Si or B, or with one of Al or Zn where the precursor alone deposits under 0.15) with or after a steep rise, even if it then levels off. Where the hundredfold dose gave under 45, but over 13.5 and over 22.5 times the usual growth, a dose 1,000 times as long was run too, which counts only if its own rise is steep. All those runs start from the clean face, which a longer dose can poison sooner, so a rise can be missed. The amounts are given up to 400 °C, and not for the further runs. All four functionals put every checked deposition from a halide, a carbonyl or RuO4 too far uphill, by about half of its enthalpy's mean size, so a lack of growth, or etching, may be false even where they agree.", "doubt": "The precursor's carbon has no sink in the model's main runs, so any that stays shuts the face, and limits the growth by assumption. A lack of deposition by the precursor alone, or a window's upper end, is therefore no sign that it's stable. In the other limit, if its carbon can also become graphite with no barrier, which may be too easy, the precursor alone first goes on depositing at 400 °C in rev-vdW-DF2. Only bare C atoms and chains become graphite, so any other fragments can jam the face, and delay that by over 100 K. At 325 °C in r²SCAN+rVV10 the cycles don't settle, but swing, and their mean is given. Such swings need the model's uniform layer, and may not be real.", "rev-vdW-DF2": {"outcomes": {"50 °C": "no growth of Ir", "75 °C": "no growth of Ir, with solid C favoured", "100 to 175 °C": "no growth of Ir", "200 to 375 °C": "no growth of Ir, with solid C favoured", "400 to 650 °C": "self-limited growth, with solid C favoured"}, "°C": [100, 150, 200, 250, 300, 350, 400], "Ir in a cycle": [0, 0, 0, 0, 0.012, 0, 0.44], "Ir from the precursor alone, with no sink for its carbon": [0, 0, 0, 0.013, 0, 0, 0], "Ir from the precursor alone, if its residues can form solids, and its carbon graphite, with no barrier": [0, 0, 0, 0.013, 0, 0, 0.7], "earlier_cycles_that_did_grow_where_the_last_doesn't,_if_ten_or_more": {"375 °C": 13}, "C left in broken ligands by its first dose": [12, 12, 12, 12, 15, 18, 18], "at_375_°C_where_the_cycles_give_no_growth": {"left_on_each_nm2": {"I*": 3.4, "CCHCHCHC*": 2.9, "C*": 0.53, "CCHCHC*": 0.52}, "most_limiting_step": "CH3* + H* → CH4*, in the dose and purge of H2. Its barrier on the bare face is 0.71 eV. Made ten times faster both ways, it raises the growth a few cycles later from 0.14 to 1, the most of 38 tried that pile up no residue. Over the last 20 of 200 more cycles the mean growth is 1 with that haste, and 0.14 without."}}, "r²SCAN+rVV10": {"outcomes": {"50 to 325 °C": "no growth of Ir", "350 to 650 °C": "self-limited growth"}, "°C": [100, 150, 200, 250, 300, 350, 400], "Ir in a cycle": [0, 0, 0, 0, 0.025, 0.57, 1.2], "Ir from the precursor alone, with no sink for its carbon": [0, 0, 0, 0, 0, 0, 0], "Ir from the precursor alone, if its residues can form solids, and its carbon graphite, with no barrier": [0, 0, 0, 0.005, 0, 0, 0.67], "where_the_layer_swings_from_cycle_to_cycle_so_that_the_last_ones'_mean_is_given": "325 °C", "C left in broken ligands by its first dose": [12, 12, 12, 12, 13, 18, 18], "at_325_°C_where_the_cycles_give_no_growth": {"left_on_each_nm2": {"I*": 4.3, "CCHCHCHC*": 3.3, "C*": 0.38, "CCHCHC*": 0.14}}}, "optB88-vdW": {"outcomes": {"50 to 100 °C": "no growth of Ir, with solid C favoured", "125 to 175 °C": "no growth of Ir", "200 to 350 °C": "no growth of Ir, with solid C favoured", "375 to 650 °C": "self-limited growth, with solid C favoured"}, "°C": [100, 150, 200, 250, 300, 350, 400], "Ir in a cycle": [0, 0, 0, 0.0084, 0, 0.07, 0.45], "Ir from the precursor alone, with no sink for its carbon": [0, 0, 0, 0.015, 0, 0, 0], "Ir from the precursor alone, if its residues can form solids, and its carbon graphite, with no barrier": [0, 0, 0, 0.017, 0, 0, 0], "C left in broken ligands by its first dose": [12, 12, 12, 13, 19, 20, 20], "at_350_°C_where_the_cycles_give_no_growth": {"left_on_each_nm2": {"I*": 3.7, "CCHCHCHC*": 3.4, "C*": 0.42, "CCHCHC*": 0.061}, "most_limiting_step": "CH3* + H* → CH4*, in the dose and purge of H2. Its barrier on the bare face is 0.77 eV. Made ten times faster both ways, it raises the growth a few cycles later from 0.07 to 0.54, the most of 41 tried that pile up no residue. Over the last 20 of 200 more cycles the mean growth is 0.55 with that haste, and 0.07 without."}}, "RPBE": {"outcomes": {"50 to 125 °C": "no growth of Ir", "150 to 525 °C": "no growth of Ir, with solid C favoured", "550 to 650 °C": "no growth of Ir"}, "°C": [100, 150, 200, 250, 300, 350, 400], "Ir in a cycle": [0, 0, 0, 0, 0, 0, 0], "Ir from the precursor alone, with no sink for its carbon": [0, 0, 0, 0, 0, 0, 0], "Ir from the precursor alone, if its residues can form solids, and its carbon graphite, with no barrier": [0, 0, 0, 0, 0, 0, 0], "C left in broken ligands by its first dose": [0, 0, 0, 0, 0, 0, 0], "at_400_°C_where_the_cycles_give_no_growth": {"left_on_each_nm2": {"C*": 2.9, "CCHCHCHC*": 0.51, "CCHCHC*": 0.18}, "most_limiting_step": "The face is still slowly filling with C, of which the doses remove less than they bring."}}, "rev-vdW-DF2, if every adsorbate crowds every other": {"50 °C": "no growth of Ir", "75 °C": "no growth of Ir, with solid C favoured", "100 to 175 °C": "no growth of Ir", "200 to 400 °C": "no growth of Ir, with solid C favoured", "425 to 650 °C": "self-limited growth, with solid C favoured"}, "rev-vdW-DF2, if a metal atom can join or leave the film with one halogen, as at a kink": {"50 °C": "no growth of Ir", "75 °C": "no growth of Ir, with solid C favoured", "100 to 175 °C": "no growth of Ir", "200 to 375 °C": "no growth of Ir, with solid C favoured", "400 to 650 °C": "self-limited growth, with solid C favoured"}}, "one_simulated_cycle": {"about": "Cycle 25 of rev-vdW-DF2's simulation at 400 °C, on each nm². Only the largest amounts are given.", "doses": [{"dose": "Ir(MeCp)(cod)", "gases_given_off_less_taken_up": {"H2(g)": 2.1, "Ir(MeCp)(cod)(g)": -0.44}, "left_after_its_purge": {"I*": 2.9, "CCHCHCHC*": 2.2, "CCHCHC*": 1.9}}, {"dose": "CH3CH2I", "gases_given_off_less_taken_up": {"CH3CH2I(g)": -0.32, "C2H4(g)": 0.26, "H2(g)": 0.24, "C2H2(g)": 0.0073}, "left_after_its_purge": {"I*": 3.2, "CCHCHCHC*": 2.2, "CCHCHC*": 2.0}}, {"dose": "H2", "gases_given_off_less_taken_up": {"H2(g)": -9.6, "CH4(g)": 5.2, "C2H4(g)": 0.52, "HI(g)": 0.32}, "left_after_its_purge": {"I*": 2.9, "CCHCHCHC*": 1.7, "C*": 1.7, "CCHCHC*": 0.5}}]}, "simulated_window_up_to_400_°C": {"rev-vdW-DF2": "none", "r²SCAN+rVV10": "350 to 400 °C", "optB88-vdW": "none", "RPBE": "none", "agreement": "The functionals disagree on whether there is one.", "rev-vdW-DF2, if every adsorbate crowds every other": "none", "rev-vdW-DF2, if a metal atom can join or leave the film with one halogen, as at a kink": "none", "what the precursor's own deposition leaves of each window if its carbon can also become graphite with no barrier": {"r²SCAN+rVV10": "350 to 375 °C"}, "self-limited growth, without the window's other conditions": {"rev-vdW-DF2": "400 °C", "r²SCAN+rVV10": "350 to 400 °C", "optB88-vdW": "375 to 400 °C", "RPBE": "none"}}}